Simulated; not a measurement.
{"formula": "Cu2O2F", "space_group": "C2/c", "property": "magnetic moments under pressure", "method": {"name": "r²SCAN, from cells of slightly less and more volume with the shape and atoms relaxed, at 0 K", "program": "dft", "known_error": "In our tests of r²SCAN on three strongly magnetic metals, the net moment's fall with pressure was within 12% of the measured one in two of them, but three times too small in YFe₂, and in 29 crystals whose d ln m/d ln V was 1 or more, another meta-GGA found no magnetic order in half, and typically differed by a factor of two in the rest."}, "notes": ["The remaining notes are on the crystal's structure and ground state.", "Without a U, r²SCAN can turn an insulating oxide or halide with moments into a metal.", "r²SCAN can give a metal moments that are too large, or that the real one lacks, and can choose the wrong order."], "caution": "Some of these results are doubtful; see the notes after them.", "values": {"log_moment_slope_with_log_volume": -0.56, "hydrostatic_bulk_modulus_GPa": 47.0}, "structure": {"cell": {"a": 9.652, "b": 4.649, "c": 6.629, "beta": 132.15}, "sites": [["Cu", "8f", 0.1764, 0.0078, 0.0269], ["O", "8f", 0.1754, 0.177, 0.7707], ["F", "4e", 0, 0.2657, 0.25]], "relaxed_in": "r²SCAN", "starting_structure": "a calculated one from the Alexandria database"}, "ground_state": {"method": "r²SCAN", "program": "dft", "energy_above_hull_meV_per_atom": 89, "magnetic_order": "antiferromagnetic"}, "notes_on_the_results": {"notes": ["With 2% less and more volume (steps of 0.02 in ln V), and the shape and atoms relaxed, in the same magnetic order, the pressure changes by +1.06 and −0.82 GPa, which is a bulk modulus of 47.0 GPa. Each 1% of volume changes a by 0.85%, b by −0.24% and c by −0.06%, and the angles too.", "The integral of the spin density's size, which is 0.13 μB per atom, changes by +1.23% when squeezed and by −1.00% when stretched, so d ln m/d ln V is −0.56.", "Its elastic constants didn't settle whether the structure is mechanically stable, and these results are for it with its symmetry kept."]}, "run_times": {"this_property": ["r²SCAN relaxation in a fixed cell, 9 runs (10 atoms, 864 k-points, spin-polarised): from 45 s (2 steps) to 80 s (4 steps) on 16 vCPUs (AMD EPYC), summing to 8.9 min."]}}